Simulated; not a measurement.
{"property": "energy of a planar fault", "host": "InSb", "host_structure": "zinc-blende", "fault": "antiphase boundary on (1 1 0)", "condition": "−3% of normal strain", "series": ["The antiphase boundary on (1 1 0) in zinc-blende InSb, by normal strain"], "definition": "The energy is the excess over the perfect crystal, for each unit of the fault's area. The two elements change places across the boundary, so that as built like atoms bond, as many of each. As it relaxed, its two sides moved 0.4 Å sideways from the ideal structure's. The strain lies along the normal, with the plane's lattice held, and the crystal free to shear. Every functional's energy is at r²SCAN's constant normal stress, and counts the work done against that, which is most of the strain's effect, so their agreement on it says little.", "method": "r²SCAN, with plane waves and PAW, in a periodic cell of 52 atoms with no vacuum, and two boundaries in its 59 Å. Its structure was searched for in the unstrained neutral crystal. The learned potential PET-MAD relaxed 4 shaken starts, and 4 in cells doubled in the plane. r²SCAN relaxed the ideal structure, the potential's lowest and a shake of the best, with the atoms and the cell's third vector free. No atom was added or removed. The best was then shaken and relaxed again with the normal strain, so a quite different form that this favours would be missed. The plane waves faded out smoothly about a cutoff of 360 eV, with Gaussian smearing of 0.01 eV, and energies are taken to zero width. It was relaxed on 6×4×1 k-points, and its energy is on 10×7×1. The DFT code's search for lower electronic states ran on each final structure, and included magnetic ones. HSE06, PBEsol and LDA repeated it as single points on r²SCAN's structures, at 300, 300 and 300 eV. The structures were scaled by 0.995 for PBEsol and 0.984 for LDA, which brings the pure host to that functional's own volume. HSE06 took the coarser mesh, and its energies add r²SCAN's change from that to the finer one. TASK gave band edges alone. There is no spin–orbit coupling, and no vibration or temperature. Neighbours are listed out to 3.46 Å, or to 1.22 times the nearest one's distance if that is more.", "known_errors": "Boundaries of this sort haven't been checked against measurements. Cells half as long again moved 14 faults' energies by 1.2 mJ/m² (0.5%) on average, and at most by 9 (2.5%). A search with about three times the starts changed none of 19 boundaries drawn at random. The effect of strain or of carriers hasn't been checked against measurements.", "doubts": ["Some of these results are doubtful; see the notes after them."], "fault_energy_mJ_per_m2": {"r2SCAN": 232, "HSE06": 236, "PBEsol": 195, "LDA": 201}, "agreement": "The methods agree on the sign. They span 41, or 19% of their mean size.", "band_edges": {"about": "These are one-electron levels of the repeated cell, with no exciton. Each shift is from the perfect crystal's edge, aligned by the atoms' potentials midway between faults, and a narrowing over the gap means that the bands overlap. r²SCAN looked for the edges at the crystal's valleys and along lines of the plane's zone, and the other functionals took its best k-points, which are in the cell's first two reciprocal vectors. A share is a level's within 4 Å of a fault's middle, where 31% of the atoms lie. A level that the fault binds weakly or repels depends on the faults' spacing. A shift away from the gap comes from the repetition, and a lone fault has none. Against 12 measured falls of an exciton's energy at stacking faults, HSE06's narrowing had a median error of 23% (0.03 eV). It was within 15% for six of seven faults in 4H-SiC and 78% too large for the (4,1) fault, and 31 to 52% too small in GaN, ZnO and GaAs. Other boundaries' levels weren't checked. Cells half as long again moved five narrowings by 0.02 eV (14%) on average, and more than doubled 3C-SiC's, which is polar.", "HSE06": {"perfect_gap_eV": 0.289, "narrowing_eV": 0.176, "last_filled_level": {"shift_eV": 0.183, "share_near_a_fault": 0.4, "k_in_the_plane": [0.0, 0.0]}, "first_empty_level": {"shift_eV": 0.007, "share_near_a_fault": 0.29, "k_in_the_plane": [0.0, 0.0]}}, "r2SCAN": {"perfect_gap_eV": 0.064, "narrowing_eV": 0.062, "last_filled_level": {"shift_eV": 0.171, "share_near_a_fault": 0.39, "k_in_the_plane": [0.025, 0.0]}, "first_empty_level": {"shift_eV": 0.109, "share_near_a_fault": 0.39, "k_in_the_plane": [0.0, 0.0]}}, "TASK": {"perfect_gap_eV": 0.425, "narrowing_eV": 0.219, "last_filled_level": {"shift_eV": 0.215, "share_near_a_fault": 0.41, "k_in_the_plane": [0.0, 0.0]}, "first_empty_level": {"shift_eV": -0.004, "share_near_a_fault": 0.29, "k_in_the_plane": [0.0, 0.0]}}, "agreement_on_the_narrowing": "The methods agree on the sign. They span 0.157, or 103% of their mean size."}, "at_the_fault_r2SCAN": {"energy_for_each_cell_of_the_plane_meV": 440.1, "area_of_that_cell_ang2": 30.39, "on_the_coarser_mesh_mJ_per_m2": 230, "expansion_along_the_normal_ang": 0.026, "nearest_inequivalent_atoms": [{"element": "Sb", "height_ang": -3.4, "neighbours_ang": "1 In at 2.796, 1 In at 2.809, 2 In at 2.814", "bader_charge_e": -0.54}, {"element": "In", "height_ang": -3.38, "neighbours_ang": "3 Sb at 2.813, 1 Sb at 2.831", "bader_charge_e": 0.53}, {"element": "Sb", "height_ang": -1.19, "neighbours_ang": "1 Sb at 2.808, 1 In at 2.831, 2 In at 2.842", "bader_charge_e": -0.36}, {"element": "In", "height_ang": -1.04, "neighbours_ang": "1 In at 2.749, 1 Sb at 2.809, 2 Sb at 2.842", "bader_charge_e": 0.38}]}, "perfect_crystal_r2SCAN": {"space_group": "F-43m (216)", "unstrained_cell_to_which_the_indices_refer": {"a_ang": 6.555, "b_ang": 6.555, "c_ang": 6.555, "alpha": 90.0, "beta": 90.0, "gamma": 90.0}, "bulk_modulus_at_fixed_shape_and_sites_GPa": 43, "unstrained_gap_eV": 0.03, "stress_xx_yy_zz_GPa_tension_positive": [-0.7, -1.1, -2.5], "atoms": [{"element": "In", "neighbours_ang": "2 Sb at 2.802, 2 Sb at 2.819", "bader_charge_e": 0.54}, {"element": "Sb", "neighbours_ang": "2 In at 2.802, 2 In at 2.819", "bader_charge_e": -0.54}]}, "structure_r2SCAN": {"space_group": "Pmma (51)", "cell_ang": [[4.635, 0.0, 0.0], [0.0, 6.555, 0.0], [0.0, 0.0, 58.503]], "atoms_ang": ["In 2.317 3.473 1.107", "Sb -0.001 5.076 1.098", "In -0.001 0.198 3.340", "Sb 2.317 1.802 3.359", "In 2.317 3.473 5.614", "Sb -0.001 5.076 5.583", "In -0.001 0.202 7.818", "Sb 2.317 1.804 7.871", "In 2.317 3.513 10.104", "Sb -0.001 5.109 10.076", "In -0.001 0.075 12.437", "Sb 2.317 1.714 12.290", "Sb 2.317 3.202 14.671", "In -0.001 4.841 14.523", "Sb -0.001 -0.192 16.884", "In 2.317 1.403 16.857", "Sb 2.317 3.112 19.089", "In -0.001 4.714 19.142", "Sb -0.001 -0.160 21.377", "In 2.317 1.444 21.346", "Sb 2.317 3.115 23.601", "In -0.001 4.718 23.621", "Sb -0.001 -0.160 25.863", "In 2.317 1.443 25.853", "Sb 2.317 3.115 28.106", "In -0.001 4.719 28.106", "Sb -0.001 -0.160 30.349", "In 2.317 1.443 30.358", "Sb 2.317 3.115 32.611", "In -0.001 4.718 32.591", "Sb -0.001 -0.160 34.834", "In 2.317 1.444 34.866", "Sb 2.317 3.112 37.123", "In -0.001 4.714 37.070", "Sb -0.001 -0.192 39.328", "In 2.317 1.403 39.355", "Sb 2.317 3.202 41.541", "In -0.001 4.841 41.689", "In -0.001 0.075 43.775", "Sb 2.317 1.714 43.922", "In 2.317 3.513 46.108", "Sb -0.001 5.109 46.136", "In -0.001 0.202 48.394", "Sb 2.317 1.804 48.341", "In 2.317 3.473 50.598", "Sb -0.001 5.076 50.629", "In -0.001 0.198 52.872", "Sb 2.317 1.802 52.852", "In 2.317 3.473 55.105", "Sb -0.001 5.076 55.114", "In -0.001 0.198 57.358", "Sb 2.317 1.801 57.358"]}, "notes_on_the_results": {"doubts": ["In HSE06 the DFT code warned of gap_may_close. That is a numerical caution on a cell with little or no gap, and not a finding."]}, "run_times": ["r²SCAN relaxation of the perfect crystal, in the DFT code (2 atoms): 9 s on 8 vCPUs (AMD EPYC).", "a search of a boundary's structures on the learned potential PET-MAD (52 atoms): 71 s on 16 vCPUs (AMD EPYC).", "r²SCAN relaxation of a fault, with single points of it and of the perfect crystal, in the DFT code (52 atoms): 1,227 s on 16 vCPUs (Intel Xeon).", "r²SCAN relaxation of a fault under its strain or carriers, with single points of it and of the perfect crystal, in the DFT code (52 atoms): 494 s on 16 vCPUs (AMD EPYC).", "HSE06 single points on r²SCAN's structures, in the DFT code (52 atoms): 753 s on 16 vCPUs (AMD EPYC).", "PBEsol search for the perfect crystal's volume, in the DFT code (2 atoms): 16 s on 8 vCPUs (Intel Xeon).", "PBEsol single points on r²SCAN's structures, in the DFT code (52 atoms): 136 s on 16 vCPUs (AMD EPYC).", "LDA search for the perfect crystal's volume, in the DFT code (2 atoms): 14 s on 8 vCPUs (Intel Xeon).", "LDA single points on r²SCAN's structures, in the DFT code (52 atoms): 337 s on 16 vCPUs (Intel Xeon).", "TASK single points on r²SCAN's structures, in the DFT code (52 atoms): 649 s on 16 vCPUs (Intel Xeon)."]}